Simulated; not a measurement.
{"formula": "AgPdF6", "space_group": "P-1", "property": "band gap and magnetic moments under pressure", "method": {"name": "r²SCAN, from cells of slightly less and more volume with the shape and atoms relaxed, at 0 K", "program": "dft", "known_error": "In our tests of r²SCAN on nine mostly stiff crystals without moments, the gap's dE/d ln V was on average 1.0 eV from the measured one and its dE/dP 7 meV per GPa, though a soft crystal's error per GPa can be many times that, and those tests say nothing of a magnet's slopes."}, "notes": ["The remaining notes are on the crystal's structure and ground state.", "r²SCAN can choose the wrong magnetic order, or give one to a crystal that really has none."], "caution": "Some of these results are doubtful; see the notes after them.", "values": {"gap_slope_with_pressure_meV_per_GPa": -13.7, "gap_slope_with_log_volume_eV": 0.48, "least_direct_gap_slope_with_log_volume_eV": -0.31, "log_moment_slope_with_log_volume": 0.05, "hydrostatic_bulk_modulus_GPa": 35.2}, "structure": {"cell": {"a": 4.973, "b": 5.037, "c": 10.033, "alpha": 77.1, "beta": 77.61, "gamma": 60.98}, "sites": [["Ag", "1a", 0, 0, 0], ["Ag", "1h", 0.5, 0.5, 0.5], ["Pd", "2i", 0.2019, 0.2856, 0.2497], ["F", "2i", 0.0768, 0.6717, 0.8687], ["F", "2i", 0.138, 0.437, 0.6328], ["F", "2i", 0.1579, 0.951, 0.3626], ["F", "2i", 0.2607, 0.6265, 0.1361], ["F", "2i", 0.4654, 0.9791, 0.8658], ["F", "2i", 0.4898, 0.2318, 0.3672]], "relaxed_in": "r²SCAN", "starting_structure": "a measured one from the Crystallography Open Database"}, "ground_state": {"method": "r²SCAN", "program": "dft", "energy_above_hull_meV_per_atom": 0, "band_gap_eV": 0.61, "magnetic_order": "ferromagnetic"}, "notes_on_the_results": {"notes": ["With 2% less and more volume (steps of 0.02 in ln V), and the shape and atoms relaxed, in the same magnetic order, the pressure changes by +0.77 and −0.64 GPa, which is a bulk modulus of 35.2 GPa. Each 1% of volume changes a by 0.41%, b by 0.45% and c by 0.09%, and the angles too.", "The r²SCAN gap changes by −9 meV when squeezed and by +10 meV when stretched, so dE/d ln V is 0.48 eV and dE/dP is −13.7 meV per GPa.", "The least direct gap changes by +6 meV when squeezed and by −6 meV when stretched, so its dE/d ln V is −0.31 eV and its dE/dP is 8.8 meV per GPa.", "The integral of the spin density's size, which is 0.14 μB per atom, changes by −0.10% when squeezed and by +0.09% when stretched, so d ln m/d ln V is 0.05. The net moment doesn't change.", "A slope of under 1 eV in the volume is within the method's error, so even its sign is unsure.", "The remaining notes are on the crystal's structure and ground state.", "Without a U, the gap in r²SCAN of a compound with moments on an open d shell can be several times too narrow."]}, "run_times": {"this_property": ["r²SCAN relaxation in a fixed cell, 11 runs (16 atoms, 192 k-points, spin-polarised): from 21 s (1 step) to 72 s (7 steps) on 16 vCPUs (AMD EPYC), summing to 8.8 min.", "r²SCAN single point with band energies, 3 runs (16 atoms, 192 k-points, bands at 56 k-points, spin-polarised): 17 to 23 s each on 16 vCPUs (AMD EPYC), summing to 63 s.", "Together these used 2.6 vCPU-hours."]}}